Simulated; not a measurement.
{"formula": "Ba2MgAu7", "space_group": "P-4m2", "property": "orbital make-up of the electronic states", "method": {"name": "r²SCAN, with Löwdin's projections of the states", "program": "our DFT code", "known_error": "In our tests on 61 crystals, our DFT code and VASP agreed within 0.05 eV on a centre and 1 point on a share nine times in ten, but another choice of orbitals often changes a share by 10 to 60% of itself, and typically moves a centre by 0.1 eV, or by 0.3 for an early metal's d and 0.7 for a metal's p."}, "notes": ["Our DFT code projects the states on free atoms' orbitals, made orthogonal by Löwdin's method, and our own script averages over energy, so counts and shares are approximate.", "A shell's centre is the mean energy of the middle 80% of its filled states, over all its element's atoms, and its marks are the means around their 10% and 90% points. Its count includes its share of the bonds, so a formally empty shell has one too.", "Energies are from the Fermi level, and states are counted down to −12 eV, or −17 for Ba 5p. A shell may have gaps between its marks, so its centre is a mean and needn't be a level. Weight in a distant band can pull a mark far out, and the centre too.", "Densities of states are of both spins, and are converged to about 5%, except beside narrow peaks and in dips. Those at the Fermi level are averaged over about 0.1 eV, so beside a steep edge they take in its tail.", "The empty d shell of Ba is projected on for the shares, and not for the counts.", "The d shell of Ba is wide enough to take in part of the neighbours' states, so its weight at the Fermi level can be too high.", "These states are calculated without spin–orbit coupling, which would split Au 5d and Ba 5p."], "caution": "Some of these results are doubtful; see the notes after them.", "values": {"filled_shells": {"Ba 5p": {"electrons_per_atom": 6.0, "centre_eV": -13.77, "lower_mark_eV": -13.9, "upper_mark_eV": -13.5}, "Au 5d": {"electrons_per_atom": 9.8, "centre_eV": -4.38, "lower_mark_eV": -5.7, "upper_mark_eV": -2.7}}, "states_at_the_fermi_level_per_eV_per_atom": 0.43, "mean_states_per_eV_per_atom_in_ranges_from_the_fermi_level": {"−1.5 to 0 eV": 0.29, "−0.3 to 0 eV": 0.37, "0 to 0.3 eV": 0.44, "0 to 1.5 eV": 0.46}, "shares_at_the_fermi_level_percent": {"Ba 5d": 29, "Au 5d": 14, "the rest": 58}, "states_at_the_fermi_level_per_eV_per_atom_of_its_element": {"Ba 5d": 0.61, "Au 5d": 0.084}}, "structure": {"cell": {"a": 4.461, "c": 12.217}, "sites": [["Ba", "2g", 0, 0.5, 0.2655], ["Mg", "1a", 0, 0, 0], ["Au", "1b", 0.5, 0.5, 0], ["Au", "1c", 0.5, 0.5, 0.5], ["Au", "1d", 0, 0, 0.5], ["Au", "2g", 0, 0.5, 0.64], ["Au", "2g", 0, 0.5, 0.8623]], "relaxed_in": "r²SCAN", "starting_structure": "a calculated one from the Alexandria database"}, "ground_state": {"method": "r²SCAN", "program": "our DFT code", "energy_above_hull_meV_per_atom": 82, "magnetic_order": "none"}, "notes_on_the_results": {"notes": ["Within 1.5 eV of the Fermi level the density of states, per eV and atom and averaged over about 0.1 eV, is highest (0.57) at +1.35 eV. Within 1.5 eV of the Fermi level it is lowest (0.20) at −0.45 eV.", "The rest of the states lies in shells that aren't named, such as most elements' outer s, or in no orbital, as between the atoms. At the Fermi level it is so large that the named shells are a poor description. Most metals' empty p shells aren't projected on, so their neighbours' counts and shares take in part of that weight."]}, "run_times": {"this_property": ["Our DFT code, r²SCAN single point with density of states, 2 runs (10 atoms, 192 k-points, 1,350-point k-mesh for the density of states): 26 to 50 s each on 16 vCPUs.", "Of these, the runs added for the analysis of the shells (methods run: r²SCAN) used 13 vCPU-minutes.", "Of these, the runs added for the analysis of the Fermi level (methods run: r²SCAN) used 6.9 vCPU-minutes.", "A calculation may also rest on runs that weren't added for it."]}}